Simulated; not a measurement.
{"series": "Guests put into the same voids of amorphous Ir₄₅Ta₅₅, in which only the guest changes", "guest": "Sn", "host": "amorphous Ir₄₅Ta₅₅", "what": "One extra Sn atom, put in turn into each cell's roomiest void and the roomiest that lies 4.5 Å or more from that, and the lowest way that was found out of the place in which it comes to rest. That can be the site of a host atom, which it has pushed away. These are single hops, often uphill or with neighbours moving too, and not a path across the film.", "method": "Plane-wave PAW DFT in our DFT code, in neutral cells at the host's own lattice, with a Gaussian smearing of 0.1 eV and no vibrational terms. r²SCAN relaxed the atoms to about 0.025 eV/Å, and ran climbing-image elastic bands to 0.06, at the one k-point (¼, ¼, ¼) and without the program's default test that a top has only one unstable direction. Its energies are single points with a search for lower electronic states, on a shifted 2×2×2 mesh, with a smooth cutoff centred on 570 eV, and are extrapolated to no smearing. PBEsol and RPBE have the same structures, scaled to the host's volume in that functional, with no relaxation or search of their own, so a very low barrier can come out negative. They start from r²SCAN's state, or for a foreign guest from V to Ni afresh, with a moment on it.", "search": "The learned potential PET-MAD-S 1.6 let the guest fall, up to six times, to any lower state that it found within 2 Å or behind a barrier under 0.3 eV. It then pulled it in up to 16 directions until it rested in a well 2 Å or more away, and relaxed up to six of those paths. r²SCAN ran up to four of the lowest. From r²SCAN's start, another learned potential then made bands to up to 32 points around the guest, and r²SCAN ran up to three of the lowest. Where r²SCAN met a lower start, both searches proposed again from there, for up to six rounds in all. r²SCAN's lowest band from the last start that moves the guest 1.8 Å or more is given, with any that ends in a well preferred.", "definitions": "The solution energy is the cell's with the guest, less the host's and that of an atom of the guest's element. Where the host relaxed to a lower state once the guest was taken out, that state is the reference (host_settled_by_eV). The barrier is the path's top over its start, and the top over the element is the sum of those two. Any settling of the glass along the path counts in its top and end. An element's reference is its crystal, relaxed in each functional: white (β) Sn. A rate is (kT/h) exp(−barrier/kT), with that prefactor assumed, for a guest that is already at the start. It ignores the hop back, and so is no rate of diffusion. Neighbours lie within 0.45 Å of the sum of the two covalent radii. Charges and volumes are Bader's, and are null where the program warned of unstable basins at or beside the guest, and for Be, whose charges proved erratic. Moments are Hirshfeld's, and in a host that is otherwise no magnet a small one on the cell alone may be an artefact. atoms_near lists those within 3.6 Å of the guest, by their x, y and z from it in Å. band is at the one k-point, and gives each image's distance of the guest from its start in Å, and its energy in eV. Of the other bands, an unfinished one was usually stopped as too high, so its top is no saddle, and one to no well ends under 0.05 eV below its top. band's_warnings are the program's own codes. estimated_change_at_a_relaxed_volume_eV comes from the pressures and the bulk modulus, and isn't included in any value.", "lab_check": "This missed its check. In 16 scored cases in glasses of metals alone, the main method's mean barrier was on average 48% from the measured activation energy of diffusion (Hahn et al., 1987; Dörner and Mehrer, 1991; Sharma et al., 1994; Faupel et al., 2003; Rigoni et al., 2024), and too low in all, where our mark was 20%. So these single hops' barriers and rates shouldn't be taken for those of long-range diffusion. Changes between guests in one glass were off by a mean of 0.18 eV, or 65% of their measured size, and 8 of the 8 over 0.3 eV had the right sign. Ag's mean barrier in CuZr was 32% over a doubtful measurement that we had set aside beforehand. No solution energy was checked.", "known_errors": "Sites differ, so in nitrides and carbides a case's mean solution energy has a standard error of about 0.24 eV (34% of its typical size), and its mean barrier one of 0.23 eV (18%). In other hosts those are 0.16 eV (26%) and 0.18 eV (16%). A missed path leaves a barrier too high, and a missed site leaves a solution energy too high and usually its barrier too low. A settling of the glass that no run exposed counts as binding, and leaves a solution energy too low. The later rounds of the search lowered the first round's top by over 0.1 eV in 161 of 791 voids. In 5% of hops the motion across the top is chiefly the host's, so the barrier of the guest's own step may differ. In 15 cases, a search twice as hard from another seed moved 90 solution energies by a mean of 0.24 eV (31% of their mean size): 22 down and 14 up by over 0.1 eV, and at worst by 2.0. It moved 88 barriers by a mean of 0.29 eV (22% of their mean size): 22 down and 24 up by over 0.1 eV, and at worst by 2.5. It moved those 15 cases' mean barriers by a mean of 0.16 eV (12% of their mean size). Going from the one k-point to the mesh moved 1309 barriers of voids and vacancies by a mean of 0.05 eV (5% of their mean size), and a 3×3×3 mesh then moved 16 voids' barriers by a mean of 0.02 eV (1% of their mean size). VASP's r²SCAN, on the same structures, differed from 23 barriers by a mean of 0.005 eV (0.5% of their mean size). The test of a top's order left 13 voids' barriers unchanged, 12 of them in metallic glasses. Three more, in trial cells of nitrides, gave no comparison, as the repeat found a lower start. No larger cell was tried.", "the_host": {"cells": "3 periodic cells with no surface, chosen from four or five for a low energy and no strong Bragg peak, though so small a cell can be partly ordered or demixed. Learned potentials quenched them from the melt (NEP89, under 1 GPa, at about 40 and 100 K/ps; PET-MAD-S 1.6 at about 70 K/ps). The learned PET-MAD-S 1.6 annealed each briefly and kept whichever of 630 or more local disturbances, swaps of unlike atoms among them, lowered it, and r²SCAN relaxed it to about zero stress. Such a glass can still settle further, and a deposited film can be more porous, less pure or crystalline.", "atoms_in_a_cell": {"Ir": 45, "Ta": 55}, "in_r²SCAN_without_spin": {"density_g_cm3": 18.39, "one_cell's_rough_bulk_modulus_GPa": 260, "states_at_the_Fermi_level_per_eV_and_atom": 0.63, "mean_Bader_charges_e": {"Ir": -1.43, "Ta": 1.17}}}, "over_the_voids": {"solution_energy_eV": {"count": 6, "mean": {"r²SCAN": 0.84, "PBEsol": 0.67, "RPBE": 0.91}, "r²SCAN's_range": [0.24, 1.35], "r²SCAN's_standard_error": 0.19, "methods'_agreement_beyond_0.05_eV": {"on_each_member's_sign": {"agree": 6, "disagree": 0}, "on_each_pair's_order": {"agree": 14, "disagree": 0, "too_close_to_tell": 1}}}, "barrier_eV": {"count": 6, "mean": {"r²SCAN": 1.61, "PBEsol": 1.52, "RPBE": 1.49}, "r²SCAN's_range": [0.7, 2.76], "r²SCAN's_standard_error": 0.36, "methods'_agreement_beyond_0.05_eV": {"on_each_member's_sign": {"agree": 6, "disagree": 0}, "on_each_pair's_order": {"agree": 14, "disagree": 0, "too_close_to_tell": 1}}}, "top_over_the_element_eV": {"count": 6, "mean": {"r²SCAN": 2.45, "PBEsol": 2.19, "RPBE": 2.4}, "r²SCAN's_range": [1.17, 3.85], "r²SCAN's_standard_error": 0.42, "methods'_agreement_beyond_0.05_eV": {"on_each_member's_sign": {"agree": 6, "disagree": 0}, "on_each_pair's_order": {"agree": 15, "disagree": 0}}}}, "voids": [{"cell": 1, "took_the_site_of_a_host_atom": "Ir", "solution_energy_eV": {"r²SCAN": 1.28, "PBEsol": 1.14, "RPBE": 1.37}, "barrier_eV": {"r²SCAN": 1.24, "PBEsol": 1.1, "RPBE": 1.14}, "top_over_the_element_eV": {"r²SCAN": 2.52, "PBEsol": 2.24, "RPBE": 2.51}, "end_over_start_eV": {"r²SCAN": 0.34, "PBEsol": 0.13, "RPBE": 0.28}, "log10_of_the_hop's_rate_per_s": {"100 °C": {"r²SCAN": -3.9, "PBEsol": -2.0, "RPBE": -2.5, "spread": 1.9}, "400 °C": {"r²SCAN": 3.9, "PBEsol": 4.9, "RPBE": 4.6, "spread": 1.0}}, "in_r²SCAN": {"start's_distance_from_the_void_Å": 1.4, "at_the_start": {"neighbours": {"Ir": {"count": 1, "shortest_Å": 2.61, "mean_Å": 2.61}, "Ta": {"count": 10, "shortest_Å": 2.67, "mean_Å": 2.99}}, "charge_e": -0.47, "volume_Å³": 19.9, "moment_μB": 0.0, "atoms_near": "Ir -0.40 1.83 -1.81; Ta 0.23 -0.07 2.66; Ta -0.46 -1.83 -2.00; Ta 1.98 0.12 -2.14; Ta -1.92 -2.15 0.58; Ta 2.74 0.54 0.99; Ta -2.51 -0.04 -1.66; Ta -0.96 2.74 0.82; Ta 0.82 -3.02 0.41; Ta -2.91 0.57 1.16; Ta 1.73 2.78 -0.37; Ir 2.91 -1.82 -0.66"}, "host_atoms_displaced_over_1_Å_at_the_start": {"Ir": 1}, "rise_in_the_cell's_pressure_on_insertion_GPa": 2.88, "estimated_change_at_a_relaxed_volume_eV": {"solution_energy": -0.17, "barrier": 0.01}, "at_the_top": {"neighbours": {"Ir": {"count": 3, "shortest_Å": 2.6, "mean_Å": 2.76}, "Ta": {"count": 6, "shortest_Å": 2.68, "mean_Å": 2.82}}, "charge_e": -0.31, "volume_Å³": 19.0, "moment_μB": 0.0, "atoms_near": "Ir -1.54 1.69 -1.24; Ir 1.80 -1.75 -0.84; Ta -1.14 0.43 2.39; Ta 0.82 0.41 -2.60; Ta 1.99 0.92 1.77; Ta -0.37 -2.78 0.39; Ta -1.60 -1.46 -1.92; Ta 0.67 2.86 -0.13; Ir 1.15 -1.62 2.30"}, "moving_most_across_the_top": "the guest", "at_the_end": {"neighbours": {"Ir": {"count": 4, "shortest_Å": 2.6, "mean_Å": 2.79}, "Ta": {"count": 6, "shortest_Å": 2.77, "mean_Å": 2.89}}, "charge_e": -0.13, "volume_Å³": 18.7, "moment_μB": 0.0}, "jump_Å": 2.19, "neighbours_left_behind": 5, "other_atoms_that_moved_over_1_Å": ["Ir 2.0", "Ta 2.0"], "band": [[0.0, 0.0], [0.4, 0.23], [0.8, 0.82], [1.3, 1.15], [1.7, 0.9], [2.0, 0.51], [2.2, 0.25]], "other_bands'_tops_eV": ["1.15", "1.15", "2.91 (unfinished)"], "moved_with_spin": false, "rise_in_the_cell's_pressure_from_start_to_top_GPa": -0.04}}, {"cell": 1, "solution_energy_eV": {"r²SCAN": 1.35, "PBEsol": 1.18, "RPBE": 1.44}, "barrier_eV": {"r²SCAN": 1.68, "PBEsol": 1.78, "RPBE": 1.59}, "top_over_the_element_eV": {"r²SCAN": 3.03, "PBEsol": 2.97, "RPBE": 3.03}, "end_over_start_eV": {"r²SCAN": 0.75, "PBEsol": 0.97, "RPBE": 0.75}, "log10_of_the_hop's_rate_per_s": {"100 °C": {"r²SCAN": -9.8, "PBEsol": -11.2, "RPBE": -8.6, "spread": 2.6}, "400 °C": {"r²SCAN": 0.6, "PBEsol": -0.2, "RPBE": 1.2, "spread": 1.4}}, "in_r²SCAN": {"start's_distance_from_the_void_Å": 1.0, "at_the_start": {"neighbours": {"Ir": {"count": 4, "shortest_Å": 2.73, "mean_Å": 2.85}, "Ta": {"count": 7, "shortest_Å": 2.58, "mean_Å": 2.84}}, "charge_e": -0.27, "volume_Å³": 17.5, "moment_μB": 0.0, "atoms_near": "Ta 1.53 0.73 -1.94; Ta -2.42 -0.53 0.98; Ta 0.32 0.30 2.65; Ir 1.10 2.43 0.60; Ir 0.24 -1.91 -1.96; Ta 0.04 -2.62 0.91; Ta -1.74 0.11 -2.27; Ir -0.88 2.51 -1.22; Ta 2.79 0.55 0.79; Ir -1.44 2.06 1.62; Ir -2.18 -2.25 -0.95; Ta 2.62 -1.90 -0.79"}, "host_atoms_displaced_over_1_Å_at_the_start": {}, "rise_in_the_cell's_pressure_on_insertion_GPa": 2.66, "estimated_change_at_a_relaxed_volume_eV": {"solution_energy": -0.15, "barrier": -0.16}, "at_the_top": {"neighbours": {"Ir": {"count": 3, "shortest_Å": 2.54, "mean_Å": 2.63}, "Ta": {"count": 5, "shortest_Å": 2.62, "mean_Å": 2.86}}, "charge_e": -0.11, "volume_Å³": 18.9, "moment_μB": 0.0, "atoms_near": "Ir 1.02 1.94 -1.28; Ir -0.44 1.28 2.20; Ta -1.46 -1.74 1.31; Ta -0.87 -1.20 -2.25; Ir 2.17 1.38 0.97; Ta 2.35 -0.50 -1.48; Ta 1.30 -0.66 2.70; Ta -2.65 1.56 0.23; Ir 1.34 -2.90 -1.63"}, "moving_most_across_the_top": "the guest", "at_the_end": {"neighbours": {"Ir": {"count": 4, "shortest_Å": 2.61, "mean_Å": 2.79}, "Ta": {"count": 6, "shortest_Å": 2.76, "mean_Å": 2.97}}, "charge_e": -0.12, "volume_Å³": 19.6, "moment_μB": 0.0}, "jump_Å": 2.58, "neighbours_left_behind": 5, "other_atoms_that_moved_over_1_Å": ["Ir 1.9"], "band": [[0.0, 0.0], [0.3, 0.16], [0.6, 0.64], [1.0, 1.39], [1.4, 1.62], [1.9, 1.36], [2.3, 0.9], [2.6, 0.68]], "other_bands'_tops_eV": ["1.62", "1.79", "1.93", "1.87 (unfinished)", "1.93 (unfinished)"], "moved_with_spin": false, "rise_in_the_cell's_pressure_from_start_to_top_GPa": 1.19}}, {"cell": 2, "solution_energy_eV": {"r²SCAN": 0.24, "PBEsol": 0.15, "RPBE": 0.36}, "barrier_eV": {"r²SCAN": 2.52, "PBEsol": 2.5, "RPBE": 2.33}, "top_over_the_element_eV": {"r²SCAN": 2.77, "PBEsol": 2.65, "RPBE": 2.69}, "end_over_start_eV": {"r²SCAN": 2.47, "PBEsol": 2.47, "RPBE": 2.33}, "log10_of_the_hop's_rate_per_s": {"100 °C": {"r²SCAN": -21.2, "PBEsol": -20.9, "RPBE": -18.6, "spread": 2.6}, "400 °C": {"r²SCAN": -5.7, "PBEsol": -5.6, "RPBE": -4.3, "spread": 1.4}}, "in_r²SCAN": {"start's_distance_from_the_void_Å": 0.3, "at_the_start": {"neighbours": {"Ir": {"count": 5, "shortest_Å": 2.59, "mean_Å": 2.74}, "Ta": {"count": 6, "shortest_Å": 2.73, "mean_Å": 2.91}}, "charge_e": 0.1, "volume_Å³": 17.1, "moment_μB": 0.0, "atoms_near": "Ir 1.37 2.20 0.06; Ir 2.55 -0.36 0.70; Ir -1.76 -2.05 -0.16; Ta -0.61 -0.32 -2.64; Ta -2.32 0.46 1.45; Ir -0.61 -1.44 2.34; Ta 1.02 -2.61 0.67; Ir -2.67 0.44 -1.11; Ta 2.27 0.44 -1.93; Ta 0.83 0.99 2.73; Ta -1.01 2.69 -0.96"}, "host_atoms_displaced_over_1_Å_at_the_start": {"Ir": 1}, "rise_in_the_cell's_pressure_on_insertion_GPa": 2.88, "estimated_change_at_a_relaxed_volume_eV": {"solution_energy": -0.15, "barrier": -0.12}, "at_the_top": {"neighbours": {"Ir": {"count": 4, "shortest_Å": 2.49, "mean_Å": 2.83}, "Ta": {"count": 5, "shortest_Å": 2.55, "mean_Å": 2.93}}, "charge_e": 0.07, "volume_Å³": 18.3, "moment_μB": 0.0, "atoms_near": "Ir 2.22 0.73 -0.85; Ta -1.91 -1.44 0.89; Ta -0.40 1.54 -2.08; Ta 1.49 -0.65 2.16; Ir -2.01 -0.90 -1.69; Ir -0.76 0.97 2.54; Ir -2.57 1.84 0.54; Ta -0.27 3.10 0.94; Ir 2.96 -1.77 -0.11; Ta 0.08 -1.86 -3.00; Ir -0.19 -3.09 1.77"}, "moving_most_across_the_top": "the guest", "at_the_end": {"neighbours": {"Ir": {"count": 4, "shortest_Å": 2.54, "mean_Å": 2.72}, "Ta": {"count": 5, "shortest_Å": 2.59, "mean_Å": 2.87}}, "charge_e": 0.04, "volume_Å³": 17.8, "moment_μB": 0.0}, "jump_Å": 2.3, "neighbours_left_behind": 6, "other_atoms_that_moved_over_1_Å": [], "band": [[0.0, 0.0], [0.1, 0.1], [0.3, 0.44], [0.6, 1.1], [0.9, 1.74], [1.3, 2.41], [1.7, 2.55], [1.9, 2.52], [2.2, 2.46], [2.3, 2.44]], "other_bands'_tops_eV": ["2.58", "3.05 (unfinished)", "3.21 (unfinished)", "3.62 (unfinished)", "4.11 (unfinished)"], "moved_with_spin": false, "rise_in_the_cell's_pressure_from_start_to_top_GPa": 0.97}}, {"cell": 2, "took_the_site_of_a_host_atom": "Ta", "solution_energy_eV": {"r²SCAN": 1.09, "PBEsol": 0.77, "RPBE": 1.06}, "barrier_eV": {"r²SCAN": 2.76, "PBEsol": 3.02, "RPBE": 2.71}, "top_over_the_element_eV": {"r²SCAN": 3.85, "PBEsol": 3.79, "RPBE": 3.77}, "end_over_start_eV": {"r²SCAN": -0.14, "PBEsol": -0.25, "RPBE": -0.14}, "log10_of_the_hop's_rate_per_s": {"100 °C": {"r²SCAN": -24.4, "PBEsol": -27.9, "RPBE": -23.7, "spread": 4.2}, "400 °C": {"r²SCAN": -7.5, "PBEsol": -9.5, "RPBE": -7.2, "spread": 2.3}}, "in_r²SCAN": {"start's_distance_from_the_void_Å": 2.1, "at_the_start": {"neighbours": {"Ir": {"count": 6, "shortest_Å": 2.61, "mean_Å": 2.84}, "Ta": {"count": 5, "shortest_Å": 2.91, "mean_Å": 3.07}}, "charge_e": 0.38, "volume_Å³": 17.2, "moment_μB": 0.0, "atoms_near": "Ir -1.18 -2.14 -0.92; Ir -0.16 -0.10 2.65; Ir 0.39 1.50 -2.30; Ta -2.59 0.60 -1.16; Ta 2.29 -0.71 1.65; Ta 1.91 2.24 0.27; Ir 1.82 -2.30 -0.42; Ir -0.73 2.86 -0.35; Ir -2.59 -0.61 1.52; Ta 2.80 0.08 -1.41; Ta -2.01 2.10 1.85"}, "host_atoms_displaced_over_1_Å_at_the_start": {"Ta": 2}, "rise_in_the_cell's_pressure_on_insertion_GPa": 2.7, "estimated_change_at_a_relaxed_volume_eV": {"solution_energy": -0.13, "barrier": -0.21}, "at_the_top": {"neighbours": {"Ir": {"count": 5, "shortest_Å": 2.49, "mean_Å": 2.74}, "Ta": {"count": 6, "shortest_Å": 2.8, "mean_Å": 3.01}}, "charge_e": 0.24, "volume_Å³": 17.1, "moment_μB": 0.0, "atoms_near": "Ir 0.00 -1.28 -2.14; Ir -2.12 1.01 1.04; Ir 0.54 1.44 2.09; Ta 1.74 2.17 -0.35; Ta 1.30 -2.56 0.41; Ir -1.33 -2.57 0.16; Ta 0.11 -1.04 2.81; Ta 2.85 -0.01 1.08; Ir 2.64 -1.14 -1.27; Ta -1.59 1.84 -1.99; Ta -2.97 -0.79 -0.85"}, "moving_most_across_the_top": "Ta, 2.8 Å from the guest", "at_the_end": {"neighbours": {"Ir": {"count": 5, "shortest_Å": 2.68, "mean_Å": 2.84}, "Ta": {"count": 7, "shortest_Å": 2.74, "mean_Å": 3.09}}, "charge_e": 0.11, "volume_Å³": 17.8, "moment_μB": 0.0}, "jump_Å": 4.42, "neighbours_left_behind": 9, "other_atoms_that_moved_over_1_Å": ["Ta 3.1", "Ta 3.0", "Ta 2.6", "Ir 2.5"], "band": [[0.0, 0.0], [0.5, 1.27], [1.7, 2.67], [2.1, 2.29], [2.3, 1.84], [2.2, 1.57], [2.4, 1.83], [2.8, 1.69], [3.3, 1.57], [4.1, 1.04], [4.4, -0.16]], "other_bands'_tops_eV": ["2.73", "2.73", "5.09 (unfinished)"], "moved_with_spin": false, "rise_in_the_cell's_pressure_from_start_to_top_GPa": 1.56}}, {"cell": 3, "doubts": ["Some of these results are doubtful; see the notes after them."], "solution_energy_eV": {"r²SCAN": 0.59, "PBEsol": 0.42, "RPBE": 0.65}, "barrier_eV": {"r²SCAN": 0.76, "PBEsol": 0.43, "RPBE": 0.6}, "top_over_the_element_eV": {"r²SCAN": 1.35, "PBEsol": 0.84, "RPBE": 1.25}, "end_over_start_eV": {"r²SCAN": 0.48, "PBEsol": 0.07, "RPBE": 0.36}, "log10_of_the_hop's_rate_per_s": {"100 °C": {"r²SCAN": 2.6, "PBEsol": 7.1, "RPBE": 4.7, "spread": 4.5}, "400 °C": {"r²SCAN": 7.5, "PBEsol": 10.0, "RPBE": 8.6, "spread": 2.5}}, "in_r²SCAN": {"start's_distance_from_the_void_Å": 0.8, "at_the_start": {"neighbours": {"Ir": {"count": 4, "shortest_Å": 2.59, "mean_Å": 2.69}, "Ta": {"count": 6, "shortest_Å": 2.74, "mean_Å": 2.99}}, "charge_e": 0.19, "volume_Å³": 17.3, "moment_μB": 0.0, "atoms_near": "Ir -2.14 1.45 0.00; Ir -0.23 -1.13 -2.35; Ir 1.22 -2.34 0.10; Ta 2.45 0.60 1.07; Ta 0.28 2.85 0.14; Ir 0.64 -0.44 2.81; Ta -2.56 -1.30 -0.69; Ta -1.37 1.18 2.47; Ta -1.18 -2.16 1.97; Ta 2.46 -0.88 -1.79; Ir 2.30 1.92 -1.45"}, "host_atoms_displaced_over_1_Å_at_the_start": {"Ir": 2, "Ta": 1}, "rise_in_the_cell's_pressure_on_insertion_GPa": 3.13, "estimated_change_at_a_relaxed_volume_eV": {"solution_energy": -0.19, "barrier": 0.11}, "at_the_top": {"neighbours": {"Ir": {"count": 5, "shortest_Å": 2.66, "mean_Å": 2.79}, "Ta": {"count": 5, "shortest_Å": 2.81, "mean_Å": 3.1}}, "charge_e": 0.4, "volume_Å³": 17.7, "moment_μB": 0.0, "atoms_near": "Ir 0.60 -2.57 -0.36; Ir -1.14 0.41 2.43; Ir -1.53 2.26 -0.44; Ta 1.00 1.92 1.78; Ir -0.63 -1.30 -2.45; Ta 1.76 0.24 -2.36; Ir 2.80 0.95 0.01; Ta -1.58 -2.28 1.20; Ir -0.50 1.57 -2.84; Ta -2.90 0.26 -1.63; Ta 0.96 2.98 -1.23; Ta 3.07 -1.83 -0.17"}, "moving_most_across_the_top": "Ir, 6.4 Å from the guest", "at_the_end": {"neighbours": {"Ir": {"count": 6, "shortest_Å": 2.68, "mean_Å": 2.87}, "Ta": {"count": 5, "shortest_Å": 2.82, "mean_Å": 3.07}}, "charge_e": 0.38, "volume_Å³": 17.8, "moment_μB": 0.0}, "jump_Å": 2.23, "neighbours_left_behind": 6, "other_atoms_that_moved_over_1_Å": ["Ta 1.5", "Ir 1.2", "Ta 1.1", "Ta 1.1", "Ta 1.1", "Ta 1.0"], "band": [[0.0, 0.0], [0.2, 0.0], [0.7, 0.63], [1.1, 0.55], [1.7, 0.82], [1.8, 0.95], [1.8, 0.96], [2.0, 0.89], [2.1, 1.0], [2.1, 0.8], [2.2, 0.66]], "other_bands'_tops_eV": ["1.45", "1.49 (unfinished)", "1.53 (unfinished)", "2.46 (unfinished)"], "proposed_paths_that_gave_no_band": 1, "moved_with_spin": false, "rise_in_the_cell's_pressure_from_start_to_top_GPa": -1.13}, "notes_on_the_results": {"doubts": ["The motion across the top is chiefly that of other atoms, so the barrier of the hopping atom's own step may differ."]}}, {"cell": 3, "solution_energy_eV": {"r²SCAN": 0.47, "PBEsol": 0.36, "RPBE": 0.56}, "barrier_eV": {"r²SCAN": 0.7, "PBEsol": 0.28, "RPBE": 0.56}, "top_over_the_element_eV": {"r²SCAN": 1.17, "PBEsol": 0.64, "RPBE": 1.12}, "end_over_start_eV": {"r²SCAN": 0.63, "PBEsol": 0.24, "RPBE": 0.51}, "log10_of_the_hop's_rate_per_s": {"100 °C": {"r²SCAN": 3.4, "PBEsol": 9.1, "RPBE": 5.3, "spread": 5.7}, "400 °C": {"r²SCAN": 7.9, "PBEsol": 11.1, "RPBE": 9.0, "spread": 3.2}}, "in_r²SCAN": {"start's_distance_from_the_void_Å": 0.5, "at_the_start": {"neighbours": {"Ir": {"count": 4, "shortest_Å": 2.54, "mean_Å": 2.64}, "Ta": {"count": 6, "shortest_Å": 2.78, "mean_Å": 3.1}}, "charge_e": 0.28, "volume_Å³": 17.7, "moment_μB": 0.0, "atoms_near": "Ir -1.62 1.72 0.92; Ir 0.87 -1.93 1.56; Ir -1.47 -2.12 -0.54; Ir 2.01 0.11 -1.90; Ta 1.13 -2.27 -1.15; Ta 0.89 2.64 -0.45; Ta 2.64 0.63 1.46; Ta -1.67 2.06 -1.69; Ta 0.34 0.49 3.27; Ta -3.42 -0.37 -0.31"}, "host_atoms_displaced_over_1_Å_at_the_start": {"Ta": 2}, "rise_in_the_cell's_pressure_on_insertion_GPa": 3.03, "estimated_change_at_a_relaxed_volume_eV": {"solution_energy": -0.18, "barrier": 0.12}, "at_the_top": {"neighbours": {"Ir": {"count": 4, "shortest_Å": 2.6, "mean_Å": 2.75}, "Ta": {"count": 7, "shortest_Å": 2.85, "mean_Å": 2.98}}, "charge_e": 0.02, "volume_Å³": 17.6, "moment_μB": 0.0, "atoms_near": "Ir -1.77 -1.72 -0.80; Ir 2.33 1.23 -0.38; Ir -0.95 2.34 0.88; Ta 1.72 0.43 2.23; Ta 0.14 -2.26 1.77; Ta 0.89 0.73 -2.70; Ta 2.39 -1.78 -0.18; Ta -1.88 1.57 -1.76; Ta -2.95 0.55 0.57; Ir 0.66 -1.91 -2.32; Ta -1.30 0.21 2.83; Ir 0.41 3.23 -1.52"}, "moving_most_across_the_top": "Ir, 2.6 Å from the guest", "at_the_end": {"neighbours": {"Ir": {"count": 3, "shortest_Å": 2.61, "mean_Å": 2.65}, "Ta": {"count": 7, "shortest_Å": 2.9, "mean_Å": 2.97}}, "charge_e": 0.0, "volume_Å³": 17.8, "moment_μB": 0.0}, "jump_Å": 3.18, "neighbours_left_behind": 6, "other_atoms_that_moved_over_1_Å": ["Ir 1.7", "Ir 1.6", "Ir 1.3", "Ta 1.2", "Ir 1.1", "Ta 1.0"], "band": [[0.0, 0.0], [0.5, 0.5], [0.9, 0.41], [1.0, 0.37], [1.1, 0.61], [1.7, 0.49], [2.1, 0.54], [2.5, 0.76], [3.0, 0.78], [3.1], [3.2, 0.73]], "other_bands'_tops_eV": ["1.35", "1.35 (unfinished)", "1.92 (unfinished)"], "proposed_paths_that_gave_no_band": 1, "moved_with_spin": false, "rise_in_the_cell's_pressure_from_start_to_top_GPa": -1.22}}], "run_times": ["a search for paths on the learned potential PET-MAD-S 1.6 (101 atoms): 2,248 s on 16 vCPUs (Intel Xeon).", "r²SCAN relaxations and elastic bands in our DFT code, for a guest in a void, 14 runs (101 atoms): 50 to 213 s each on one H100.", "searches for saddles and their ends with a learned potential, and not DFT, 6 runs (101 atoms): 33 to 163 s each on one shared H100.", "searches for lower electronic states, and single points in r²SCAN, PBEsol and RPBE, in our DFT code, 7 runs (100 to 101 atoms): 60 to 179 s each on one H100.", "a search for paths on the learned potential PET-MAD-S 1.6, 2 runs (101 atoms): 2,523 to 2,528 s each on 4 vCPUs (AMD EPYC, Intel Xeon).", "r²SCAN relaxation of an element's crystal in our DFT code (2 atoms): 147 s on 8 vCPUs (Intel Xeon).", "PBEsol relaxation of an element's crystal in our DFT code (2 atoms): 144 s on 8 vCPUs (Intel Xeon).", "RPBE relaxation of an element's crystal in our DFT code (2 atoms): 37 s on 8 vCPUs (AMD EPYC 9755).", "searches for lower electronic states, and single points in r²SCAN, PBEsol and RPBE, in our DFT code, 2 runs (100 atoms): 58 to 59 s each on one H200."]}